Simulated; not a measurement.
{"fragment": "SiH2Cl", "formula": "SiH2Cl", "covered_by": "I*, 8 in the cell, or 5.9 a nm²", "face": "C54-TiSi₂(111)", "about": "Part of a network of reactions for the thermal atomic layer deposition of TiSi2 on itself. The slab was cut from the crystal at rev-vdW-DF2's lattice (a = 4.805, b = 8.267, c = 8.541 Å), and is 6.9 Å thick, with its lowest 42% of atoms held and Si outermost. In rev-vdW-DF2 it had the lowest surface energy of 26 endings of 9 low-index faces that aren't polar, each in its smallest cell, at chemical potentials midway between those of the film's equilibria with its two neighbouring solids. In rev-vdW-DF2's tests of this slab with Cl, CO and an adatom, a finer k-mesh than the energies' moved an energy of adsorption by up to 0.01 eV (1.1%), a wider cell (where the site was the same) by 0.006 eV (0.5%), and more held layers by 0.04 eV (3.5%), where the percentages are of those energies' mean size. The film is taken to be this form of the crystal, though it may grow in another, or be amorphous.", "method": "Plane-wave PAW DFT in our DFT code. rev-vdW-DF2 made the structures and vibrations, from starts that learned potentials proposed, and r²SCAN+rVV10, optB88-vdW and RPBE are single points on those structures. optB88-vdW is close kin to rev-vdW-DF2, so their agreement shows little. RPBE has no dispersion, so it binds large fragments too weakly, to the slab and to each other. A star marks what is adsorbed. Energies are electronic, with no zero-point energy unless they say so. PET-MAD ran with D3 dispersion. The slab is Ti24Si48, with its lowest 30 atoms held, in a cell of 1.36 nm² by 25 Å, with a dipole correction. Its k-mesh is 2×2 shifted for structures and 3×3 for energies, which are extrapolated from a Gaussian smearing of 0.2 eV. Each energy had a search for lower electronic states. rev-vdW-DF2's also tested for a magnet, and the other methods have spin only where it found one. In a bond or a structure the slab's atoms are marked (s) and the layer's (l), and z is from the slab's highest atom under the layer alone. Atoms count as bonded within 1.22 times the sum of their covalent radii plus 0.1 Å, and hollows of different stacking aren't told apart. Wavenumbers are with the slab held still, so by the reduced mass the stretch of a bond to one of its atoms is too low, by up to about half where that atom is much the lighter. The layer is held still too, so the stretch of a heavy atom's bond to one of its light atoms can be several times too low. The layer's copies are spectators, and whatever the equation names is added to them. Every structure has that same count, which stay whole on the slab but are arranged anew, and its energy is taken against the layer alone, as its own search arranged it, which needn't be the lowest way. What is added can squeeze the spectators into the rest of a small cell, which can cost more than on a wide face at this coverage. Only a metal atom that is added, bare or in a complex, may bond to spectators, and not if one of its ligands is their like. Any other bond to one counts as another species, and so as another step. Whether such a layer would form, or last at a process's temperature, isn't tested here.", "the_layer_alone_in_rev-vdW-DF2": {"copies_by_their_bonds": {"I to 1 Si and 1 Ti": 6, "I to 1 Si": 2}}, "known_errors": ["Against 9 binding energies of H, O and small molecules on Ru, Rh and Ir, derived from measurements, the mean absolute error was 0.33 eV (29% of the mean size) in rev-vdW-DF2, 0.49 (43%) in r²SCAN+rVV10, 0.33 (29%) in optB88-vdW and 0.29 (25%) in RPBE. In rev-vdW-DF2, all of them were too strong. RPBE's error is mostly that of NH₃ and two alkanes, which it binds too weakly or not at all. In rev-vdW-DF2, 7 differences between them of over 0.2 eV (0.61 on average) were 25% off, and 100% had the right sign. So rev-vdW-DF2 missed our pass mark (0.2 eV and 25%, with differences under 50% off and 85% right in sign). Trends between faces are barely tested. No measured case had a halogen, a precursor or a large ligand, or was on Mo or a compound.", "That check is of clean faces. Among spectators only two values were checked, water's binding among O on Ru and CO's barrier to burning among O on Rh (with 0.44 of a layer, against the measured 0.5), and the mean absolute error was 0.18 eV (20% of the mean size) in rev-vdW-DF2, 0.33 (37%) in r²SCAN+rVV10, 0.18 (21%) in optB88-vdW and 0.27 (30%) in RPBE. These are too few for a pass.", "A lower arrangement may exist. A fragment that is no step's reactant has seldom had such a start.", "Of 161 random states and tops on covered faces, a search twice as long from another seed found one lower by over 0.1 eV for 29 (18%), by 1.12 eV at most, and only a higher one for 25. It found one for 1 of the 2 that had none.", "In 14 random cases with no spin in the narrower cells, VASP's r²SCAN+rVV10 gave the saddles' heights over their two ends within 0.008 eV of this program's on average (1.0% of their mean size), and 0.04 eV at worst."], "search": "The learned potential PET-MAD relaxed 124 starts, and then 64 changes to the lowest. Some were set aside, as a spectator rose out of contact with the slab (24 starts); it bonded to a spectator (8 starts); it broke up (2 starts); one of the slab's atoms left its site (1 start); two spectators came within bonding distance (1 start). Another learned potential relaxed the lowest again. DFT relaxed 5 of the proposed structures.", "reaction": "SiH4(g) + HCl(g) → SiH2Cl* + 1.5 H2(g)", "its_energy_eV": {"covered": {"rev-vdW-DF2": -0.84, "r²SCAN+rVV10": -0.8, "optB88-vdW": -0.89, "RPBE": 0.15, "range": "1.04 eV, 155% of their mean size (0.09 eV without RPBE)", "signs": "differ, but only by RPBE's"}, "clean": {"rev-vdW-DF2": -1.35, "r²SCAN+rVV10": -1.34, "optB88-vdW": -1.35, "RPBE": -0.68}}, "rise_from_the_clean_face_eV": {"rev-vdW-DF2": 0.51, "r²SCAN+rVV10": 0.54, "optB88-vdW": 0.46, "RPBE": 0.84, "range": "0.38 eV, 65% of their mean size (0.08 eV without RPBE)", "signs": "agree"}, "in_rev-vdW-DF2": {"bonded": "Si to 1 Si", "bonded_on_the_clean_face": "Si to 2 Si and 1 Ti", "bonds_to_the_slab_Å": {"Si1–Si(s)": [2.4]}, "own_bonds_Å": {"Si1–H2": 1.49, "Si1–H3": 1.5, "Si1–Cl4": 2.08}, "bader_charge_e": 0.0, "bader_charges_e": {"Si1": 2.02, "H2": -0.64, "H3": -0.63, "Cl4": -0.75}, "work_function_eV": {"the_layer_alone": 4.99, "with_it": 5.08}, "wavenumbers_cm-1": "45 66 68 107 254 426 497 668 756 866 2122 2163", "to_the_nearest_spectators_Å": ["H3–I(l) 3.11", "H2–I(l) 3.13", "H2–I(l) 3.55"], "structure_Å": "Si1 0.00 0.00 1.93; H2 0.16 1.48 1.89; H3 -1.42 -0.38 2.20; Cl4 1.08 -0.65 3.59; Si(s) 0.44 -0.88 -0.25; I(l) -4.38 0.35 1.59; I(l) -1.48 4.13 1.58; I(l) 2.39 4.19 2.42"}, "run_times": ["a search for a fragment's layers with the learned potential PET-MAD (90 atoms): 1,979 s on 16 vCPUs (AMD EPYC).", "anneals by molecular dynamics, and relaxations with a learned potential, and not DFT (80 atoms): 102 s on one shared H100.", "relaxations with a learned potential, and not DFT, 2 runs (80 to 84 atoms): 1 s each on one shared H100.", "rev-vdW-DF2 relaxation of a slab in our DFT code, 10 runs (80 to 84 atoms): 59 to 832 s each on 16 vCPUs (AMD EPYC, Intel Xeon).", "rev-vdW-DF2 single point on a slab in our DFT code, with a search for lower electronic states, 5 runs (80 to 84 atoms): 37 to 368 s each on 16 vCPUs (AMD EPYC).", "a search for a fragment's poses with the learned potential PET-MAD (76 atoms): 168 s on 16 vCPUs (AMD EPYC).", "a search for a fragment's poses among spectators with the learned potential PET-MAD (84 atoms): 521 s on 16 vCPUs (AMD EPYC).", "r²SCAN+rVV10 single point on a slab in our DFT code, with a search for lower electronic states, 2 runs (80 to 84 atoms): 123 to 144 s each on 16 vCPUs (AMD EPYC).", "optB88-vdW single point on a slab in our DFT code, with a search for lower electronic states, 2 runs (80 to 84 atoms): 45 to 50 s each on 16 vCPUs (AMD EPYC).", "RPBE single point on a slab in our DFT code, with a search for lower electronic states, 2 runs (80 to 84 atoms): 40 to 43 s each on 16 vCPUs (AMD EPYC, Intel Xeon).", "rev-vdW-DF2 force constants of an adsorbate by finite differences in our DFT code (84 atoms): 666 s on 16 vCPUs (AMD EPYC)."]}